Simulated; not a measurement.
{"step": "Ga–H + H′₂ → Ga–H′ + HH′", "site": "a dangling bond on Ga, backed by three N", "place": "0.7 Å into the GaN from interface 1, the Ga face, (0001), of GaN under HfO₂", "stack": "HfO₂ on GaN(0001)", "series": ["a molecule that takes the H off one passivated site (at H165, a dangling bond on Ga, backed by three N) in a stack of HfO₂ on GaN(0001), by the molecule", "the step X–H + H′₂ → X–H′ + HH′ (X is the site's own atom), at the dangling bonds in a stack of HfO₂ on GaN(0001)"], "model": "The clean cell has 263 atoms and is 11.5 × 11.5 Å in the plane. It repeats 13 Å of GaN and 10 Å of amorphous HfO₂, with no vacuum. The cell is a periodic stack of 13 Å of GaN(0001), at its own r²SCAN lattice in the plane, and 10 Å of amorphous HfO₂, of about 9.7 g/cm³. The channel's two faces have 14 Ga–O, 12 N–Hf, 3 N–H and 1 Ga–H bonds. The film has just enough oxygen to close every shell. The learned potentials NEP89 and PET-MAD melted the film and cooled it over about 110 ps, with restraints that kept the faces' chosen bonds, the layers and a small dipole, and kept it from crystallising. It was chosen from several such quenches for a clean gap and a weak field in the channel, in r²SCAN. r²SCAN made and undid 12 defects in it, to let it settle, and relaxed its atoms and its period. A real interface has many local structures, and this is only one model.", "method": "Plane-wave PAW DFT in our DFT code, with waves that fade out about a cutoff of 510 eV and end at 561, the one k-point (¼, ¼, ¼) and 0.01 eV of Gaussian smearing. A model of springs sketched routes for this step, with its possible partners and the sides from which they meet. PET-MAD and another learned potential followed those, and proposed 2 routes. The meta-GGA r²SCAN took a single point at each one's top, and relaxed the ends of each, with all atoms free in a fixed lattice. It ran a climbing-image nudged elastic band of five inner images on 1 of them. The screened hybrid HSE06 then relaxed that route's ends and band again. The values in the double range-separated hybrid HISS are single points on HSE06's structures. The values in r²SCAN+rVV10 and the GGA RPBE are single points on r²SCAN's structures. The periodic images of each stage's fitted dipole are removed by this study's own model of layered dielectrics. Every functional's start, top and end were solved with a search for lower electronic states. This is one step at one site of one model, and another mechanism can be lower. The energies have no vibrations, tunnelling or temperature.", "known_errors": "Against 10 measured activation energies of H₂'s reaction with dangling bonds and of the H's loss, with zero-point terms, HSE06 was 0.35 eV off on average (16% of their size). That missed our marks, but beat predicting no change between like cases. The others' mean misses were: HISS 0.36 eV (17%), r²SCAN 0.39 eV (18%). At the Si and Ge of a channel, its barriers counted from H₂ in the gas were on average 0.33 eV too low (21%), and its energies to free an H atom 0.48 eV too high (18%). Some of the measured barriers count from H₂ dissolved in the oxide, which could move that first error by 0.1 eV (6%) either way. Those are all in Si, SiGe, SiC or SiO₂, and no other material's, passivant's or step's energy was checked. In 162 cases drawn at random, a wider search from another seed found a top over 0.1 eV lower in r²SCAN for 11, by up to 1.05 eV (65% of its barrier). In 124 cases, VASP's r²SCAN barrier on the same structures differed by 0.01 eV on average (0.9%).", "conventions": "The reaction energy is the end's less the start's. Each is this route's own local minimum, with the reactants or the products side by side, and their lowest form can lie well under it. Atoms keep their numbers in the clean stack, but for added ones and the site's own H, which follow those, and z runs across the layers. Each near atom is given in one periodic image, so a bond may cross the cell's edge. An IAO charge is an atom's charge in our DFT code's intrinsic atomic orbitals.", "bonds_in_HSE06": {"broken": ["Ga150–H264", "H265–H266"], "formed": ["Ga150–H265", "H264–H266"]}, "barrier_eV": {"HSE06": 1.48, "HISS": 1.56, "r²SCAN": 1.51, "r²SCAN+rVV10": 1.52, "RPBE": 1.49}, "reverse_barrier_eV": {"HSE06": 1.48, "HISS": 1.56, "r²SCAN": 1.51, "r²SCAN+rVV10": 1.52, "RPBE": 1.49}, "reaction_energy_eV": {"HSE06": 0.0, "HISS": 0.0, "r²SCAN": 0.0, "r²SCAN+rVV10": 0.0, "RPBE": 0.0}, "eV over the neutral passivated site alone and H₂ in the gas": {"start": {"HSE06": 0.56, "HISS": 0.48, "r²SCAN": 0.48, "r²SCAN+rVV10": 0.35, "RPBE": 0.89}, "top": {"HSE06": 2.04, "HISS": 2.05, "r²SCAN": 1.99, "r²SCAN+rVV10": 1.87, "RPBE": 2.39}, "end": {"HSE06": 0.56, "HISS": 0.48, "r²SCAN": 0.48, "r²SCAN+rVV10": 0.35, "RPBE": 0.89}}, "agreement_of_the_functionals": {"spread_of_the_barrier": "0.08 eV, or 5% of HSE06's barrier", "all_give_the_reaction_energy_one_sign": true}, "paths": {"HSE06": {"distance_along_it_angstrom": [0.0, 1.38, 3.07, 5.22, 6.87, 8.54, 10.02], "uncorrected_energy_eV": [0.0, 0.05, 0.19, 0.59, 1.49, 0.3, 0.0], "lengths_angstrom": {"Ga150–H264": [1.55, 1.55, 1.54, 1.53, 1.84, 2.81, 2.83], "Ga150–H265": [2.83, 3.48, 2.75, 2.65, 2.48, 1.57, 1.55], "H264–H266": [2.28, 1.67, 2.3, 2.0, 0.86, 0.74, 0.75], "H265–H266": [0.75, 0.74, 0.74, 0.75, 1.22, 1.76, 2.28]}}, "r²SCAN": {"distance_along_it_angstrom": [0.0, 1.78, 3.63, 5.05, 6.44, 8.12, 9.53], "uncorrected_energy_eV": [0.0, 0.21, 0.84, 0.72, 1.52, 0.28, 0.0], "lengths_angstrom": {"Ga150–H264": [1.54, 1.54, 1.53, 1.54, 1.86, 2.83, 2.83], "Ga150–H265": [2.83, 3.13, 3.02, 2.66, 2.44, 1.57, 1.54], "H264–H266": [2.29, 1.83, 1.54, 1.82, 0.85, 0.74, 0.75], "H265–H266": [0.75, 0.75, 0.75, 0.75, 1.26, 1.81, 2.29]}}}, "hydrogen's_vibrations_in_r²SCAN": {"moving_atoms_with_all_others_held": ["H264", "H265", "H266"], "harmonic_modes_per_cm": {"start": [323, 410, 434, 582, 623, 778, 837, 2004, 4277], "top": ["530i", 322, 579, 820, 879, 1071, 1400, 1602, 2834], "end": [320, 409, 434, 582, 623, 777, 836, 2004, 4278]}, "zero_point_energy_to_add_eV": {"barrier": {"H": -0.047, "D": -0.033}, "reverse_barrier": {"H": -0.047, "D": -0.033}, "reaction_energy": {"H": 0.0, "D": 0.0}}}, "rates": {"about": "Estimates as (kT/h) exp(−barrier/kT), with any zero-point term above, and with no entropy or tunnelling. They are for atoms that already lie as at that end, so the supply of a reactant isn't in them. A barrier under 0.15 eV has none, nor has a path with no top between its ends, or an end that is held or that lies over a dip. The isotope ratio is from the harmonic partition functions of the modes above. An error of 0.1 eV is a factor of 18 at 125 °C, and of 6 at 400 °C.", "forward at 125 °C": {"log10_per_second": {"HSE06": -5.2, "HISS": -6.2, "r²SCAN": -5.6, "r²SCAN+rVV10": -5.7, "RPBE": -5.3}, "spread_in_decades": 1.0, "rate_over_that_with_D_for_every_moving_H": 2.2}, "forward at 400 °C": {"log10_per_second": {"HSE06": 2.4, "HISS": 1.8, "r²SCAN": 2.2, "r²SCAN+rVV10": 2.1, "RPBE": 2.3}, "spread_in_decades": 0.6, "rate_over_that_with_D_for_every_moving_H": 2.0}, "reverse at 125 °C": {"log10_per_second": {"HSE06": -5.2, "HISS": -6.2, "r²SCAN": -5.6, "r²SCAN+rVV10": -5.7, "RPBE": -5.3}, "spread_in_decades": 1.0, "rate_over_that_with_D_for_every_moving_H": 2.2}, "reverse at 400 °C": {"log10_per_second": {"HSE06": 2.4, "HISS": 1.8, "r²SCAN": 2.2, "r²SCAN+rVV10": 2.1, "RPBE": 2.3}, "spread_in_decades": 0.6, "rate_over_that_with_D_for_every_moving_H": 2.0}}, "electrons_in_HSE06": {"gap of GaN, eV": 3.21, "start": {"iao_charges": {"H264": -0.15, "H265": 0.03, "H266": 0.03, "Ga150": 0.67}}, "top": {"iao_charges": {"H264": -0.02, "H265": -0.29, "H266": 0.13, "Ga150": 0.87}, "localised orbitals over the valence edge of GaN": [{"eV": 0.18, "spin": "both", "filling": 1.0, "largest_shares": {"H265": 0.4, "H264": 0.12, "O162": 0.09}}]}, "end": {"iao_charges": {"H264": 0.03, "H265": -0.15, "H266": 0.03, "Ga150": 0.67}}}, "ends_in_HSE06": {"start": [{"atom": "H264", "bonds_angstrom": {"Ga150": 1.551}}, {"atom": "H265", "bonds_angstrom": {"H266": 0.75}}, {"atom": "H266", "bonds_angstrom": {"H265": 0.75, "Hf172": 2.375}, "bond_angles_degrees": [81.3]}, {"atom": "Ga150", "bonds_angstrom": {"H264": 1.551, "N132": 1.965, "N134": 1.971, "N135": 1.976}, "bond_angles_degrees": [106.0, 107.0, 107.5, 108.1, 110.0, 118.0]}], "end": [{"atom": "H264", "bonds_angstrom": {"H266": 0.75}}, {"atom": "H265", "bonds_angstrom": {"Ga150": 1.55}}, {"atom": "H266", "bonds_angstrom": {"H264": 0.75, "Hf172": 2.376}, "bond_angles_degrees": [81.6]}, {"atom": "Ga150", "bonds_angstrom": {"H265": 1.55, "N132": 1.965, "N134": 1.971, "N135": 1.976}, "bond_angles_degrees": [106.1, 107.0, 107.4, 108.2, 110.0, 118.0]}]}, "near_atoms_in_HSE06_angstrom": {"start": {"H266": [1.03, -0.92, 1.43], "H264": [-0.26, -0.01, -0.21], "H265": [0.81, -1.16, 0.76], "Ga150": [-0.1, -0.19, -1.74], "N135": [0.43, 1.59, -2.44], "Hf201": [-2.05, 1.72, 1.61], "O259": [-2.12, -0.35, 1.97], "O164": [0.26, -3.25, 0.05], "N132": [-1.86, -0.69, -2.47], "O159": [-1.08, 2.73, 0.07], "O175": [-0.39, 1.36, 2.86], "N134": [1.23, -1.49, -2.39], "O154": [3.21, -0.73, -0.04], "O162": [-3.29, 0.55, 0.11], "Ga144": [-0.95, 2.78, -1.85], "O180": [0.73, -1.46, 3.4], "O198": [2.37, 0.77, 2.78], "Hf172": [0.5, -3.16, 2.0], "Ga146": [-2.29, -2.47, -1.89], "Hf187": [-1.12, -0.5, 3.68], "O241": [2.5, -3.35, 1.66], "O200": [4.0, -1.07, 2.46], "Hf174": [2.54, -0.78, 4.2]}, "top, those over 0.1 Å from the start": {"H266": [0.0, 0.0, 0.0], "H264": [0.67, -0.47, -0.24], "H265": [-1.02, 0.65, 0.16], "Ga150": [-0.01, -0.22, -1.92], "Hf201": [-1.98, 1.64, 1.45], "O259": [-2.21, -0.38, 2.02], "O164": [0.36, -3.02, 0.05], "O159": [-1.13, 2.92, 0.02], "N134": [1.3, -1.52, -2.46], "O162": [-3.44, 0.52, 0.13], "O180": [0.73, -1.4, 3.21]}, "end, those over 0.1 Å from the start": {"H264": [0.81, -1.15, 0.76], "H265": [-0.26, -0.02, -0.21]}}, "run_times": ["r²SCAN relaxation in our DFT code (263 atoms): 176 s on 16 vCPUs (AMD EPYC).", "r²SCAN single point with a search for lower states in our DFT code, 4 runs (263 to 265 atoms): 172 to 317 s each on 32 vCPUs (AMD EPYC, Intel Xeon).", "sketches of the reaction's routes from a model of springs: 5 s on 2 vCPUs (AMD EPYC).", "searches for saddles and their ends with a learned potential, and not DFT (265 atoms): 32 s on one shared H100.", "r²SCAN single point in our DFT code, 2 runs (265 atoms): 103 to 148 s each on 16 vCPUs (Intel Xeon).", "r²SCAN relaxation of a reaction's end in our DFT code, 4 runs (265 atoms): 192 to 413 s each on 16 vCPUs (AMD EPYC, Intel Xeon, Intel Xeon 6975P-C).", "search of the reaction's routes with the learned potential PET-MAD (265 atoms): 736 s on 16 vCPUs (AMD EPYC).", "r²SCAN elastic band in our DFT code (265 atoms): 902 s on 32 vCPUs (AMD EPYC).", "HSE06 relaxation in our DFT code (263 atoms): 33 s on one H200.", "HSE06 single point with a search for lower states in our DFT code (263 atoms): 1,140 s on 32 vCPUs (AMD EPYC).", "HSE06 relaxation of a reaction's end in our DFT code, 2 runs (265 atoms): 481 to 655 s each on 32 vCPUs (AMD EPYC, AMD EPYC 9755).", "HSE06 elastic band in our DFT code (265 atoms): 205 s on one H100.", "HSE06 single point with a search for lower states in our DFT code, 3 runs (265 atoms): 59 to 60 s each on one H100.", "HISS single point with a search for lower states in our DFT code, 3 runs (265 atoms): 77 to 78 s each on one H100.", "HISS single point with a search for lower states in our DFT code (263 atoms): 1,463 s on 32 vCPUs (AMD EPYC).", "RPBE single point with a search for lower states in our DFT code, 3 runs (265 atoms): 114 to 364 s each on 32 vCPUs (AMD EPYC, AMD EPYC 9755, Intel Xeon).", "RPBE single point with a search for lower states in our DFT code (263 atoms): 13 s on one H100.", "r²SCAN+rVV10 single point with a search for lower states in our DFT code, 3 runs (265 atoms): 118 to 129 s each on 32 vCPUs (AMD EPYC).", "r²SCAN+rVV10 single point with a search for lower states in our DFT code (263 atoms): 14 s on one H100.", "r²SCAN displacements of hydrogen in our DFT code, 3 runs (265 atoms): 721 to 986 s each on 16 vCPUs (AMD EPYC, Intel Xeon)."]}